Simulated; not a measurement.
{"formula": "Bi2ZnTiO6", "space_group": "Cm", "property": "band gap under pressure", "method": {"name": "r²SCAN+rVV10, from cells of slightly less and more volume with the shape and atoms relaxed, at 0 K", "program": "our DFT code", "known_error": "In our tests of r²SCAN on nine mostly stiff crystals without moments, the gap's dE/d ln V was on average 1.0 eV from the measured one and its dE/dP 7 meV per GPa, though a soft crystal's error per GPa can be many times that."}, "notes": ["The slopes leave out spin–orbit coupling, which can change them.", "The remaining notes are on the crystal's structure and ground state.", "The gap in r²SCAN+rVV10 is typically 20 to 30% too narrow, by our tests.", "With spin–orbit coupling a gap in r²SCAN+rVV10 is usually too narrow, so it needn't be nearer the real one than the gap without."], "values": {"gap_slope_with_pressure_meV_per_GPa": -66.8, "gap_slope_with_log_volume_eV": 4.66, "least_direct_gap_slope_with_log_volume_eV": 3.46, "hydrostatic_bulk_modulus_GPa": 69.7}, "structure": {"cell": {"a": 5.399, "b": 5.348, "c": 9.383, "beta": 90.9}, "sites": [["Bi", "2a", 0, 0, 0], ["Bi", "2a", 0.0687, 0, 0.534], ["Zn", "2a", 0.4973, 0, 0.7973], ["Ti", "2a", 0.4981, 0, 0.3105], ["O", "2a", 0.4569, 0, 0.5896], ["O", "2a", 0.4983, 0, 0.1291], ["O", "4b", 0.229, 0.2408, 0.3674], ["O", "4b", 0.2452, 0.2496, 0.8741]], "relaxed_in": "r²SCAN+rVV10", "starting_structure": "a calculated one from the Materials Project"}, "ground_state": {"method": "r²SCAN+rVV10", "program": "our DFT code", "energy_above_hull_meV_per_atom": 41, "band_gap_eV": 1.54, "band_gap_with_spin_orbit_eV": 1.35, "magnetic_order": "none"}, "notes_on_the_results": {"notes": ["With 2% less and more volume (steps of 0.02 in ln V), and the shape and atoms relaxed, the pressure changes by +1.46 and −1.32 GPa, which is a bulk modulus of 69.7 GPa. Each 1% of volume changes a by 0.10%, b by 0.09% and c by 0.81%, and the angles too.", "The r²SCAN+rVV10 gap changes by −94 meV when squeezed and by +93 meV when stretched, so dE/d ln V is 4.66 eV and dE/dP is −66.8 meV per GPa.", "The least direct gap changes by −68 meV when squeezed and by +71 meV when stretched, so its dE/d ln V is 3.46 eV and its dE/dP is −49.6 meV per GPa.", "The remaining notes are on the crystal's structure and ground state.", "Only estimates put some other structures of this formula higher, so one may still be lower. They rest partly on a stored DFT result in VASP's r²SCAN+rVV10, shifted by a fit to the scale of our DFT code's r²SCAN+rVV10, and partly on structures that a learned potential relaxed, and DFT didn't."]}, "run_times": {"this_property": ["Our DFT code, r²SCAN+rVV10 relaxation in a fixed cell, 7 runs (10 atoms, 288 k-points): from 12 s (1 step) to 29 s (6 steps) on 16 vCPUs (AMD EPYC), summing to 2.5 min.", "Our DFT code, r²SCAN+rVV10 single point with band energies, 3 runs (10 atoms, 72 k-points, bands at 42 k-points): 10 to 13 s each on 4 vCPUs (AMD EPYC), summing to 35 s.", "Together these used 43 vCPU-minutes."]}}